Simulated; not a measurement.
{"formula": "RbNa2NiO2", "space_group": "I4/mmm", "property": "refractive index and optical absorption", "method": {"name": "r²SCAN by independent particles, moved to HSE06's gap, without excitons, local fields, phonons or spin–orbit coupling", "program": "dft", "known_error": "We have no test on magnets, and in our tests on 54 other crystals with direct gaps over 1.2 eV, it missed the refractive index measured below the gap by 3% on average."}, "notes": ["The onsets share the error of HSE06's gap. In our tests on 44 magnetic insulators of 3d metals, HSE06 missed the measured gap, mostly an edge of absorption, by 0.7 eV on average, and was usually too wide.", "The remaining notes are on the crystal's structure and ground state.", "r²SCAN can choose the wrong magnetic order, or give one to a crystal that really has none."], "caution": "Some of these results are doubtful; see the notes after them.", "values": {"refractive_index_at_long_wavelengths": 1.79, "electronic_permittivity": 3.21, "refractive_index_at_589_nm": 1.84, "refractive_index_at_589_nm_by_polarisation": {"across c": 1.83, "along c": 1.87}, "birefringence_at_long_wavelengths": 0.06, "birefringence_at_589_nm": 0.073, "abbe_number": 18, "onset_of_direct_absorption_at_1_per_μm_eV": 3.02, "onset_above_band_gap_eV": 0.0, "onset_of_direct_absorption_at_10_per_μm_eV": 3.11, "direct_absorption_at_589_nm_per_μm": 0, "efficiency_of_an_ideal_solar_cell_0.5_μm_thick_by_direct_absorption_percent": 2.2}, "structure": {"cell": {"a": 4.619, "c": 9.465}, "sites": [["Rb", "2a", 0, 0, 0], ["Na", "4d", 0, 0.5, 0.25], ["Ni", "2b", 0, 0, 0.5], ["O", "4e", 0, 0, 0.3139]], "relaxed_in": "r²SCAN", "starting_structure": "a calculated one from the Materials Project"}, "ground_state": {"method": "r²SCAN", "program": "dft", "energy_above_hull_meV_per_atom": 21, "magnetic_order": "antiferromagnetic", "kind_of_order_is_decided_in_this_method": false}, "notes_on_the_results": {"notes": ["Every transition is moved up by 2.11 eV, which makes the least direct gap 3.02 eV, as in HSE06. That is also its band gap.", "The transition across r²SCAN's least direct gap is forbidden or nearly so: its Kane energy 2|p|²/m is under 0.01 eV. No transition at that point up to 3.0 eV higher has a mean Kane energy of 1 eV. But absorption is strong just above that gap, so the transition across the least direct gap doesn't describe the edge.", "Some polarisation reaches 1 per μm at 3.02 eV, but from 3.20 to 3.50 eV none does, and only at 4.61 eV do they all. In between, the strongest absorption falls back to 0.00 per μm, at 3.31 eV.", "Up to 10 eV, the mean ε₂, smoothed by 0.1 eV, has 5 peaks, of which the lowest in energy and the most prominent are 0.46 at 3.1 eV, 4.6 at 6.0 eV, 3.3 at 7.6 eV and 3.0 at 9.5 eV.", "Sunlight (AM1.5G) offers 1.8 mA/cm² above the band gap of 3.02 eV, of which a film 500 nm thick on a mirror, with no reflection at its front, absorbs 0.9. With only the radiative loss of a perfect absorber with that gap, a film's efficiency would be 2.2%. That is as uncertain as the absorption near the edge.", "The shift exceeds the gap that it corrects, so the strength of the absorption near the edge is uncertain. Where that absorption is strong, the index is uncertain too, even at long wavelengths. In a magnet one shift for all transitions is crude, and those within an ion's own shell, which colour many such crystals, are missing. Its magnetic order, with its orbitals, has less symmetry than the given structure, and so adds to any difference between polarisations. Domains, or warmth, would average that part out.", "The order of its spins splits polarisations that the given structure makes alike, so the spread of the onsets is unsure, and the birefringence may owe something to that order.", "A weaker band lies below the main absorption, and the onset at 1 per μm may be either's.", "The remaining notes are on the crystal's structure and ground state.", "The magnetic order is undecided, since the lowest states are too close to rank with confidence.", "The gap depends on the order: in r²SCAN and on the same k-points, another state, with a net moment of 1.0 μB per formula unit, has a gap that is 0.10 eV narrower.", "In its magnetic order, a distortion strains the crystal by up to 0.3% and shifts atoms by up to 0.03 Å, which is averaged out in the structure that is given.", "Without a U, the gap in r²SCAN of a compound with moments on an open d shell can be several times too narrow."]}, "run_times": {"this_property": ["HSE06 single point with band energies, 2 runs (12 atoms, 50 k-points, spin-polarised): 25 s (bands at 1 k-point) and 28 s (bands at 4 k-points) on 16 vCPUs (AMD EPYC).", "r²SCAN single point with independent-particle optics (12 atoms, 192 k-points, 109 bands, k·p interpolation between the k-points, spin-polarised): 54 s on 16 vCPUs (AMD EPYC).", "r²SCAN single point with independent-particle optics (12 atoms, 192 k-points, 1 k-point for the optics, 27 empty bands, spin-polarised): 34 s on 16 vCPUs (AMD EPYC).", "Together these used 38 vCPU-minutes."]}}